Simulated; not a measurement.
{"formula": "MnPd2F8", "space_group": "C2/c", "property": "effective masses", "method": {"name": "r²SCAN+U without spin–orbit coupling or phonons, as the bare bands' conductivity masses, averaged over each edge's carriers at 300 K", "program": "The DFT code and BoltzTraP2 26.3.1"}, "notes": ["A carrier's mass is the harmonic mean over directions.", "The distance to the next band is the least at one k-point, among the states within 0.1 eV of the edge.", "The masses are averaged over magnetic domains.", "The moments are held in their order, which a real crystal may have lost at 300 K. Another order, even of nearly the same energy, can halve or double a heavy mass.", "Values are capped at 50 mₑ. A heavier mass is only rough, and the interpolation's noise can make it far too light.", "These masses can depend strongly on the U, and with the same U two codes differed by a quarter in one of our tests. Real carriers in such a crystal may hop as small polarons, which are left out.", "The remaining notes are on the crystal's structure and ground state.", "r²SCAN+U can choose the wrong magnetic order, or give one to a crystal that really has none."], "caution": "Some of these results are doubtful; see the notes after them.", "structure": {"cell": {"a": 10.392, "b": 8.447, "c": 7.42, "beta": 110.6}, "sites": [["Mn", "4e", 0, 0.1664, 0.25], ["Pd", "8f", 0.134, 0.4924, 0.5857], ["F", "8f", 0.1215, 0.2728, 0.5069], ["F", "8f", 0.1297, 0.0135, 0.2912], ["F", "8f", 0.1377, 0.4158, 0.8404], ["F", "8f", 0.138, 0.2905, 0.1716]], "relaxed_in": "r²SCAN+U (U = 1.7 eV on Mn)", "starting_structure": "a calculated one from the Alexandria database"}, "values": {"electron_mass_mₑ": 3.1, "electron_masses_by_direction_mₑ": {"along c": 1.2, "normal to the bc plane": 13, "along b": 16}, "electron_density_of_states_mass_mₑ": 5.0, "effective_density_of_conduction_states_at_300_K_per_cm3": 2.8e+20, "distance_to_the_next_conduction_band_of_its_spin_eV": 0.0, "hole_mass_mₑ": 3.8, "hole_masses_by_direction_mₑ": {"along c": 1.9, "normal to the bc plane": 3.9, "along b": "over 50"}, "hole_density_of_states_mass_mₑ": 5.1, "effective_density_of_valence_states_at_300_K_per_cm3": 2.9e+20, "distance_to_the_next_valence_band_of_its_spin_eV": 0.01}, "ground_state": {"method": "r²SCAN+U", "program": "dft", "energy_above_hull_meV_per_atom": 113, "magnetic_order": "antiferromagnetic"}, "notes_on_the_results": {"notes": ["Holes: 1.92 mₑ along c, 3.90 normal to the bc plane and 78 along b, with a harmonic mean of 3.80. Their density-of-states mass, with all bands and valleys, is 5.12 mₑ. At the edge's own wavevector, the next band of its spin lies 0.12 eV lower. Among the states within 0.1 eV of the edge, that vertical distance falls to about 0.01 eV.", "The gap of these bands, 0.62 eV, is well under HSE06's, 2.12, but HSE06 can overstate the gaps of such compounds, so either may be the nearer.", "The magnetic cell is twice as large as the crystal's primitive cell. That folds the bands, so the next band can be the same one, brought from another wavevector.", "The remaining notes are on the crystal's structure and ground state.", "In its magnetic order, a distortion shifts atoms by up to 0.02 Å, which is averaged out in the structure that is given.", "The crystal has moments on Pd, which has no U, and in our tests on such compounds the gap in r²SCAN+U was typically a third of HSE06's."], "on_the_method": {"known_error": "We have no test on magnets or on bands as narrow as its electrons' and holes', whose masses depend strongly on the functional and the U, and whose real carriers often hop as small polarons."}}, "run_times": {"this_property": ["r²SCAN+U single point with band energies, 9 runs (44 atoms, 80 k-points, spin-polarised): from 2.1 min (bands at 53 k-points) to 4.2 min (bands at 160 k-points) on 16 vCPUs, summing to 28 min.", "BoltzTraP2, band interpolation and Boltzmann transport (44 atoms, 14 bands, 566 irreducible k-points): 9 s on 4 vCPUs (AMD EPYC).", "Together these used 7.4 vCPU-hours."]}}